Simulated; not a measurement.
{"formula": "ZnGa2O4", "space_group": "Fd-3m", "property": "the gap and the moments in a hybrid functional", "method": {"name": "a hybrid functional, starting from the crystal as relaxed in r²SCAN", "program": "dft", "settings": {"hybrid": "PBE0"}, "run_in": "PBE0", "as_run": ["The DFT code calculated the crystal as relaxed in r²SCAN, with no atom moved, in PBE0, which has 25% exact exchange at every range, with the rest of exchange and correlation from PBE."], "in_general": "Bands and any moments are made self-consistent in the hybrid from the ground state's magnetic order, with atoms held and without spin–orbit coupling. The less a crystal screens, the more exact exchange it needs. In our tests against 125 nonmagnetic solids' measured gaps, HSE06 was mostly nearer where PBE0 gave under 5 eV, which averaged 0.5 too wide. PBE0 was nearer above. Beyond 6.5 eV both fell short. The DFT code gives the levels and the moments, and our own scripts find the band edges among them."}, "notes": ["The DFT code calculated the crystal as relaxed in r²SCAN, with no atom moved, in PBE0, which has 25% exact exchange at every range, with the rest of exchange and correlation from PBE."], "values": {"band_gap_by_PBE0_in_eV": 5.11}, "structure": {"origin_choice": 2, "cell": {"a": 8.328}, "sites": [["Zn", "8a", 0.125, 0.125, 0.125], ["Ga", "16d", 0.5, 0.5, 0.5], ["O", "32e", 0.2616, 0.2616, 0.2616]], "relaxed_in": "r²SCAN", "starting_structure": "a calculated one from the Materials Project"}, "notes_on_the_results": {"notes": ["Band gap (PBE0): 5.11 eV, indirect, from a point near k = (0.56, 0.56, 0) to Γ. The least direct gap is 5.32 eV, at Γ. r²SCAN's own gap is 3.24 eV, and its least direct gap is 3.42 eV. Here k is in the reciprocal axes of the conventional cell."]}, "run_times": {"this_calculation": ["PBE0 single point with band energies (14 atoms, 4×4×4 k-mesh, bands at 1 k-point): 16 s on 16 vCPUs (Intel Xeon)."]}}